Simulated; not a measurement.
{"formula": "KTiVF6", "space_group": "C2/c", "property": "band gap", "method": {"name": "HSE06, without phonons or spin–orbit coupling", "program": "dft", "known_error": "In our tests on 44 magnetic insulators of 3d metals, HSE06 missed the measured gap, mostly an edge of absorption, by 0.7 eV on average, and was usually too wide."}, "notes": ["Whether the gap is direct is judged in the zone of the magnetic cell, which is twice as large as the crystal's primitive cell and folds its bands.", "Excitations within a partly filled d shell can absorb light far below this gap.", "The remaining notes are on the crystal's structure and ground state.", "The crystal's structure is within 0.1 Å of space group P-31c.", "r²SCAN+U can choose the wrong magnetic order, or give one to a crystal that really has none.", "With a U, an order of the d orbitals can distort a crystal far more than it really does."], "values": {"band_gap_eV": 2.84, "gap_type": "indirect, but nearly direct", "least_direct_gap_eV": 2.86, "sizes_of_the_largest_moments_within_atomic_spheres_μB": {"V": 2.28, "Ti": 0.73}}, "structure": {"cell": {"a": 5.47, "b": 9.54, "c": 11.116, "beta": 90}, "sites": [["K", "4a", 0, 0, 0], ["Ti", "4e", 0, 0.334, 0.25], ["V", "4e", 0, 0.6678, 0.25], ["F", "8f", 0.1296, 0.4932, 0.1552], ["F", "8f", 0.171, 0.1884, 0.1553], ["F", "8f", 0.192, 0.1824, 0.6526]], "relaxed_in": "r²SCAN+U (U = 1.4 eV on Ti and 1 eV on V)", "starting_structure": "a calculated one from the Alexandria database"}, "ground_state": {"method": "r²SCAN+U", "program": "dft", "energy_above_hull_meV_per_atom": 44, "band_gap_eV": 1.58, "magnetic_order": "antiferromagnetic"}, "notes_on_the_results": {"notes": ["The remaining notes are on the crystal's structure and ground state.", "The crystal's relaxation began in space group P-31c with 18 atoms in the primitive cell, and didn't keep that symmetry."]}, "run_times": {"this_property": ["HSE06 single point with band energies (36 atoms, 16 k-points, bands at 4 k-points, spin-polarised): 1.9 min on 32 vCPUs (AMD EPYC)."]}}